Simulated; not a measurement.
{"material": "amorphous Sm₀.₉Ga₀.₁O₁.₅ on GaN", "family": "amorphous insulators on GaN and silicon carbide", "design": {"channel": "GaN", "host": "Sm", "guest": "Ga", "share": 0.1, "nitrogen": 0}, "what": "one cell of amorphous Sm₀.₉Ga₀.₁O₁.₅", "formula": "Ga4Sm36O60", "method": "Quenched from the melt with the learned potential PET-MAD, which also gave the vibrations, and relaxed with its cell in r²SCAN (our DFT code). The gap with vibrations is from one snapshot, so its difference from the gap at rest is noisy. A gap is at Γ. It passes over one filled level for every 20 anions, and up to as many empty ones that are spread over fewer than ten atoms. The optical permittivity is from r²SCAN in VASP.", "check_against_measurements": {"summary": "Barriers for holes were compared with 18 photoemission values from three groups, mostly of simple oxides on GaN. A change of insulator within one group's values was 0.63 eV off, against 1.03 eV for predicting no change, but among the metal oxides alone it was hardly better than predicting no change. Barriers for electrons failed the same check (1.6 eV off, no better than no change), and oxynitrides, the interface's own dipole and the other properties are unchecked.", "properties": {"barrier for holes": {"bar": "missed, with an error in a change of 0.63 eV, where 0.5 was allowed and predicting no change gives 1.03", "least_change_taken_as_resolved": "0.65 eV"}}, "failed": {"barrier for electrons": "an error in a change of 1.63 eV, against a bar of 0.50 and 1.60 for predicting no change"}}, "known_limit": "Against 12 measured cases on GaN and SiC, ten of this method's conduction edges were within about 0.8 eV, as often high as low. MgO's was about 3 eV too low, and that of an oxide of Al and Ti 1.5 eV too high. So a change in the barrier for electrons between insulators was no better than predicting none. Where our DFT code holds a lanthanide's 4f shell in the core, it uses pslibrary's PAW files with an added f projector. That projector was set by agreement with VASP, so a repeat in VASP isn't wholly independent.", "caveats": ["The learned potential treated Sm as Y. DFT has Sm with its 4f shell in the core, so the edges leave out any 4f levels.", "By our own rule, a cell is partly crystallised if its cations' strongest Bragg peak is over half a perfect crystal's. Glassy ones have 0.15 to 0.4 of it, and some lie between.", "The hybrid's gaps of these glasses can miss those of real films by about 2 eV either way. Silica's is 9.9 eV against a measured 8.9 (Afanas'ev and Stesmans, 2000), and MgO's barriers on GaN are 2.3 eV for holes and 0.1 for electrons, against a measured 1.2 and 2.8 (Supardan and colleagues, 2019)."], "quench_ps": 13.8, "partly_crystallised": false, "density_g_cm3": 6.917, "optical_permittivity_zz": 3.925, "gap_ev": {"r2scan": 3.776, "hse06": 4.745, "dielectric_dependent_pbe0": 5.518, "dielectric_dependent_pbe0_with_vibrations": 5.201}, "cations": {"Ga": {"anions_around": 4.0, "median_bond_angstrom": 1.848}, "Sm": {"anions_around": 6.167, "median_bond_angstrom": 2.359}}, "largest_force_left_ev_angstrom": 0.073, "structure_from_learned_potential": {"lattice_angstrom": [[11.521, 0.0, 0.0], [0.0, 11.521, 0.0], [0.0, 0.0, 11.521]], "sites_fractional": [["O", 0.1149, 0.669, 0.9536], ["Sm", 0.2417, 0.0637, 0.1365], ["O", 0.9855, 0.5238, 0.7839], ["O", 0.2923, 0.116, 0.322], ["Sm", 0.6319, 0.7112, 0.6658], ["Sm", 0.6199, 0.9582, 0.3994], ["O", 0.2353, 0.8899, 0.2369], ["Sm", 0.6973, 0.628, 0.3896], ["O", 0.9559, 0.7607, 0.6382], ["O", 0.6208, 0.2699, 0.0762], ["Sm", 0.9703, 0.7198, 0.8322], ["O", 0.1869, 0.2506, 0.1241], ["Sm", 0.3405, 0.7017, 0.6981], ["O", 0.6338, 0.0914, 0.2652], ["O", 0.472, 0.0456, 0.4881], ["Sm", 0.2145, 0.7705, 0.0702], ["Sm", 0.9935, 0.3337, 0.76], ["Sm", 0.3817, 0.5604, 0.9847], ["O", 0.1853, 0.8062, 0.755], ["Sm", 0.1062, 0.882, 0.599], ["O", 0.0363, 0.0462, 0.2568], ["O", 0.8884, 0.1972, 0.4034], ["Sm", 0.9368, 0.0424, 0.8996], ["Ga", 0.0774, 0.8965, 0.2764], ["O", 0.2062, 0.0264, 0.5248], ["O", 0.3049, 0.774, 0.5136], ["O", 0.991, 0.3281, 0.9569], ["O", 0.7236, 0.4035, 0.8455], ["O", 0.4819, 0.8351, 0.3258], ["Sm", 0.9242, 0.3701, 0.3431], ["Sm", 0.8956, 0.5717, 0.6069], ["O", 0.913, 0.864, 0.9384], ["Sm", 0.783, 0.2817, 0.9822], ["O", 0.7351, 0.6887, 0.1946], ["O", 0.878, 0.6376, 0.0172], ["O", 0.118, 0.3191, 0.3546], ["O", 0.8482, 0.362, 0.6205], ["O", 0.5772, 0.052, 0.8624], ["O", 0.0679, 0.2488, 0.5946], ["Sm", 0.0469, 0.6398, 0.3461], ["Sm", 0.7124, 0.5658, 0.9303], ["Sm", 0.4561, 0.9048, 0.892], ["Ga", 0.2115, 0.9468, 0.8322], ["O", 0.5617, 0.8838, 0.053], ["O", 0.3144, 0.2842, 0.5469], ["O", 0.0649, 0.8222, 0.4159], ["Sm", 0.8668, 0.8548, 0.4774], ["O", 0.0086, 0.4977, 0.4754], ["Sm", 0.3686, 0.6643, 0.361], ["Sm", 0.8574, 0.8169, 0.1122], ["O", 0.7652, 0.4481, 0.0709], ["O", 0.3512, 0.6711, 0.1591], ["O", 0.8789, 0.6725, 0.4185], ["O", 0.2153, 0.2968, 0.792], ["O", 0.5398, 0.2676, 0.6452], ["O", 0.5294, 0.5865, 0.3122], ["O", 0.0888, 0.0227, 0.7636], ["Sm", 0.5407, 0.736, 0.1621], ["Sm", 0.0413, 0.5108, 0.0066], ["O", 0.9124, 0.2652, 0.1722], ["O", 0.8135, 0.915, 0.2966], ["O", 0.2705, 0.5288, 0.6408], ["Ga", 0.8302, 0.5545, 0.1674], ["O", 0.5575, 0.5693, 0.0531], ["O", 0.7098, 0.5574, 0.5635], ["Sm", 0.3914, 0.399, 0.7048], ["O", 0.2217, 0.5437, 0.3616], ["Sm", 0.4239, 0.2154, 0.4074], ["Sm", 0.299, 0.2785, 0.9606], ["O", 0.0321, 0.7753, 0.1805], ["Sm", 0.5493, 0.0737, 0.6784], ["O", 0.9865, 0.5173, 0.2047], ["O", 0.5111, 0.5593, 0.7021], ["O", 0.4166, 0.4015, 0.8911], ["Sm", 0.6713, 0.4028, 0.6703], ["O", 0.7997, 0.0844, 0.0447], ["O", 0.4269, 0.3512, 0.2705], ["Sm", 0.8287, 0.1009, 0.2412], ["O", 0.3706, 0.7215, 0.8991], ["Sm", 0.5935, 0.4208, 0.1846], ["O", 0.6818, 0.7944, 0.497], ["O", 0.4978, 0.8334, 0.7178], ["O", 0.2293, 0.4594, 0.0508], ["O", 0.3398, 0.0306, 0.7703], ["O", 0.8714, 0.1835, 0.7901], ["Sm", 0.3323, 0.9395, 0.4098], ["Sm", 0.0896, 0.1396, 0.4178], ["Sm", 0.2458, 0.3957, 0.2332], ["Sm", 0.1726, 0.4183, 0.518], ["O", 0.0759, 0.0885, 0.0149], ["Ga", 0.035, 0.2285, 0.0799], ["O", 0.9672, 0.0086, 0.537], ["O", 0.757, 0.4642, 0.2979], ["O", 0.773, 0.6698, 0.7811], ["O", 0.2618, 0.9277, 0.9818], ["Sm", 0.5812, 0.0868, 0.0651], ["Sm", 0.8581, 0.1541, 0.5907], ["O", 0.7063, 0.0409, 0.5672], ["Sm", 0.2209, 0.1514, 0.6711], ["O", 0.3912, 0.1292, 0.045]]}, "structure_after_r2scan": {"lattice_angstrom": [[11.857, 0.304, 0.616], [0.304, 11.951, -0.355], [0.616, -0.355, 11.32]], "sites_fractional": [["O", 0.245, 0.6017, 0.899], ["Sm", 0.2185, 0.0658, 0.141], ["O", 0.0074, 0.5133, 0.712], ["O", 0.2744, 0.1649, 0.3092], ["Sm", 0.623, 0.7279, 0.6842], ["Sm", 0.6266, 0.9665, 0.3968], ["O", 0.2607, 0.9032, 0.2385], ["Sm", 0.7028, 0.6455, 0.3651], ["O", 0.9473, 0.7719, 0.6343], ["O", 0.5395, 0.2834, 0.0734], ["Sm", 0.9683, 0.7379, 0.8368], ["O", 0.1878, 0.2516, 0.0788], ["Sm", 0.3127, 0.6879, 0.7108], ["O", 0.5925, 0.127, 0.3038], ["O", 0.4557, 0.041, 0.5004], ["Sm", 0.2462, 0.7416, 0.0618], ["Sm", 0.9212, 0.3531, 0.7663], ["Sm", 0.4355, 0.5368, 0.9362], ["O", 0.1607, 0.813, 0.7817], ["Sm", 0.1042, 0.8862, 0.6042], ["O", 0.0528, 0.0218, 0.2755], ["O", 0.8906, 0.176, 0.4006], ["Sm", 0.9042, 0.0545, 0.9085], ["Ga", 0.1096, 0.8766, 0.2783], ["O", 0.2061, 0.032, 0.5418], ["O", 0.2983, 0.7724, 0.5334], ["O", 0.0215, 0.3111, 0.9196], ["O", 0.7405, 0.4367, 0.8133], ["O", 0.5117, 0.8357, 0.3412], ["Sm", 0.8961, 0.3622, 0.3938], ["Sm", 0.876, 0.601, 0.6166], ["O", 0.9008, 0.8777, 0.958], ["Sm", 0.6738, 0.2796, 0.9163], ["O", 0.7131, 0.6937, 0.1545], ["O", 0.9183, 0.6386, 0.9873], ["O", 0.0886, 0.3192, 0.3772], ["O", 0.8146, 0.345, 0.5859], ["O", 0.5538, 0.1279, 0.8659], ["O", 0.0406, 0.2545, 0.6218], ["Sm", 0.0545, 0.6186, 0.3022], ["Sm", 0.7438, 0.5824, 0.9635], ["Sm", 0.4455, 0.9266, 0.9393], ["Ga", 0.1978, 0.9569, 0.8467], ["O", 0.5656, 0.9081, 0.0746], ["O", 0.2769, 0.2858, 0.5636], ["O", 0.0773, 0.8053, 0.4141], ["Sm", 0.8752, 0.8608, 0.4647], ["O", 0.9763, 0.5232, 0.4567], ["Sm", 0.3554, 0.6032, 0.3911], ["Sm", 0.8695, 0.7867, 0.1378], ["O", 0.7715, 0.4105, 0.043], ["O", 0.3277, 0.6737, 0.2139], ["O", 0.8807, 0.7084, 0.3271], ["O", 0.2623, 0.3187, 0.8211], ["O", 0.5229, 0.3, 0.5735], ["O", 0.5364, 0.5903, 0.313], ["O", 0.0785, 0.0297, 0.7864], ["Sm", 0.5207, 0.7384, 0.1589], ["Sm", 0.1545, 0.4457, 0.9638], ["O", 0.9276, 0.2853, 0.1821], ["O", 0.808, 0.9356, 0.2888], ["O", 0.2829, 0.5379, 0.5975], ["Ga", 0.8783, 0.4299, 0.1453], ["O", 0.5649, 0.5509, 0.0574], ["O", 0.6996, 0.5707, 0.5551], ["Sm", 0.3757, 0.3948, 0.6799], ["O", 0.2008, 0.5134, 0.3632], ["Sm", 0.4334, 0.2179, 0.4195], ["Sm", 0.3899, 0.245, 0.9529], ["O", 0.0673, 0.7704, 0.1661], ["Sm", 0.5181, 0.0515, 0.686], ["O", 0.0238, 0.4874, 0.1471], ["O", 0.4858, 0.589, 0.7271], ["O", 0.5066, 0.3702, 0.8312], ["Sm", 0.6416, 0.4234, 0.6543], ["O", 0.7669, 0.1262, 0.0521], ["O", 0.4197, 0.3823, 0.3182], ["Sm", 0.8779, 0.0968, 0.2196], ["O", 0.4283, 0.7397, 0.977], ["Sm", 0.5858, 0.428, 0.2009], ["O", 0.7005, 0.7948, 0.5099], ["O", 0.5057, 0.8766, 0.7429], ["O", 0.3162, 0.427, 0.0494], ["O", 0.3171, 0.052, 0.8011], ["O", 0.8241, 0.1863, 0.7938], ["Sm", 0.3431, 0.9157, 0.4172], ["Sm", 0.0945, 0.142, 0.4344], ["Sm", 0.2495, 0.3517, 0.2458], ["Sm", 0.1312, 0.4324, 0.5392], ["O", 0.021, 0.0888, 0.0516], ["Ga", 0.0371, 0.2406, 0.0561], ["O", 0.9642, 0.007, 0.5506], ["O", 0.7727, 0.4622, 0.2838], ["O", 0.7669, 0.6861, 0.793], ["O", 0.2436, 0.9181, 0.9886], ["Sm", 0.5823, 0.0941, 0.1122], ["Sm", 0.8294, 0.1443, 0.5916], ["O", 0.6892, 0.0321, 0.5729], ["Sm", 0.1909, 0.1728, 0.7054], ["O", 0.3947, 0.0895, 0.0603]]}, "run_times": ["r²SCAN and HSE06 on the channel's crystal in our DFT code (4 atoms): 11 s on 16 vCPUs (Intel Xeon).", "melt, quench and vibrations of the glass with PET-MAD, 6 runs (100 atoms): 1,388 to 3,920 s each on 4 vCPUs (AMD EPYC).", "r²SCAN relaxation of the glass in our DFT code, 6 runs (100 atoms): 283 to 720 s each on 16 vCPUs (Intel Xeon).", "levels of the glass in our DFT code, once with HSE06 and twice with dielectric-dependent PBE0, 6 runs (100 atoms): 407 to 651 s each on 16 vCPUs (Intel Xeon).", "melt and quench of the insulator on the channel with PET-MAD, 10 runs (277 atoms): 1,050 to 1,613 s each on 16 vCPUs (AMD EPYC).", "r²SCAN relaxation of the stack in our DFT code, 10 runs (367 atoms): 584 to 917 s each on 16 vCPUs (Intel Xeon)."]}